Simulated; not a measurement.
{"formula": "GdYO2S", "space_group": "P3m1", "property": "band gap", "method": {"name": "HSE06, without phonons or spin–orbit coupling", "program": "dft", "known_error": "In our tests on crystals other than halides to which it gave 4 to 6 eV, HSE06 missed 14 measured band gaps by 0.4 eV on average, nearly always too narrow, and 28 edges of absorption by as much, either way."}, "notes": ["Whether the gap is direct is judged in the zone of the magnetic cell, which is 4 times as large as the crystal's primitive cell and folds its bands.", "HSE06 with spin–orbit coupling isn't set up here for magnets.", "The remaining notes are on the crystal's structure and ground state.", "r²SCAN can choose the wrong magnetic order, or give one to a crystal that really has none."], "structure": {"cell": {"a": 3.824, "c": 6.634}, "sites": [["Gd", "1a", 0, 0, 0], ["Y", "1b", "1/3", "2/3", 0.4353], ["O", "1a", 0, 0, 0.3495], ["O", "1b", "1/3", "2/3", 0.0916], ["S", "1c", "2/3", "1/3", 0.7151]], "relaxed_in": "r²SCAN", "starting_structure": "a calculated one from the Open Quantum Materials Database"}, "values": {"band_gap_eV": 4.12, "gap_type": "indirect", "least_direct_gap_eV": 4.3, "band_gap_with_spin_orbit_eV": null}, "ground_state": {"method": "r²SCAN", "program": "dft", "energy_above_hull_meV_per_atom": 2, "band_gap_eV": 3.35, "magnetic_order": "antiferromagnetic"}, "run_times": {"this_property": ["HSE06 single point with band energies (20 atoms, 18 k-points, bands at 6 k-points, spin-polarised): 72 s on 16 vCPUs (AMD EPYC)."]}}